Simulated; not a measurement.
{"formula": "K2CrO4", "space_group": "Pnma", "property": "surface energy and band edges", "of": {"face": "(0 1 0)", "termination": "O, with K2CrO2 at 1.34 Å beneath it as cut"}, "method": {"name": "r²SCAN on a slab, with HSE06 for the band edges that are marked so", "program": "dft", "known_error": "In our tests on ten faces, ionisation energies were on average 0.4 eV off in HSE06 and 0.8 in r²SCAN, and up to 1.1 and 1.7 too low (MgO), and seven faces' affinities 0.3 and 0.4 eV off on average, and up to 0.9 and 1.2; the surface energy is untested."}, "notes": ["The band edges are the crystal's own, and leave out the face's states in the gap.", "The cut breaks 25.3 K–O (2.74 to 3.17 Å) bonds per nm², for the two new faces together.", "The slab is bare and stoichiometric. A learned potential (PET-OMat) chose its cut and starting positions, from which r²SCAN relaxed it, with its middle held. A reconstruction may have been missed.", "The remaining notes are on the crystal's structure and ground state.", "In a chromate or an alkali metal's vanadate, the gap in r²SCAN can be too wide, as four were by 15 to 23% in our tests."], "values": {"surface_energy_J_per_m2": 0.32, "ionisation_energy_eV": 6.85, "electron_affinity_eV": 3.51, "ionisation_energy_hse06_eV": 7.59, "electron_affinity_hse06_eV": 3.08, "gap_at_face_eV": 3.08, "filled_surface_states_above_valence_top_eV": 0.26, "tensile_surface_stress_averaged_over_directions_N_per_m": 0.0, "outer_atoms_move_out_from_slab_middle_A": {"O": -0.12}}, "structure": {"cell": {"a": 7.633, "b": 5.856, "c": 10.348}, "sites": [["K", "4c", 0.0128, 0.25, 0.198], ["K", "4c", 0.3364, 0.25, 0.9153], ["Cr", "4c", 0.2712, 0.25, 0.5781], ["O", "4c", 0.2001, 0.25, 0.4279], ["O", "4c", 0.4855, 0.25, 0.5813], ["O", "8d", 0.1959, 0.0214, 0.651]], "relaxed_in": "r²SCAN", "starting_structure": "a measured one from the Crystallography Open Database", "slab": {"atoms": 84, "thickness_A": 17.6, "surface_cell": {"a": 7.63, "b": 10.35, "gamma": 90.0}}}, "ground_state": {"method": "r²SCAN", "program": "dft", "energy_above_hull_meV_per_atom": 0, "magnetic_order": "none"}, "run_times": {"this_property": ["The learned potential PET-OMat, first guess at the structure, which DFT may not use (28 atoms): 10 s on 4 vCPUs (Intel Xeon).", "The learned potential PET-OMat, screening and relaxations of candidate slabs, 3 runs (at most 128 atoms): from 2.1 min (1 face) to 13 min (13 faces) on 16 vCPUs, summing to 20 min.", "r²SCAN relaxation in a fixed cell (28 atoms, 9 k-points, cell with vacuum, 6 steps): 36 s on 4 vCPUs (AMD EPYC).", "r²SCAN single point, 3 runs (28 atoms): from 13 s (36 k-points) to 63 s (12 k-points, cell with vacuum) on 4 vCPUs, summing to 90 s.", "r²SCAN relaxation in a fixed cell, 7 runs (cell with vacuum): from 29 s (56 atoms, 6 k-points, 6 steps) to 55 s (84 atoms, 6 k-points, 6 steps) on 16 vCPUs, summing to 4.4 min.", "r²SCAN single point, 10 runs (cell with vacuum): from 13 s (56 atoms, 6 k-points) to 48 s (84 atoms, 8 k-points) on 16 vCPUs, summing to 4.1 min.", "r²SCAN single point, 2 runs (28 atoms): 25 s (6 k-points, cell with vacuum) and 28 s (32 k-points) on 4 vCPUs (AMD EPYC).", "r²SCAN single point with band energies, 4 runs (cell with vacuum): from 54 s (84 atoms, 6 k-points, bands at 14 k-points) to 89 s (84 atoms, 8 k-points, bands at 18 k-points) on 16 vCPUs, summing to 4.4 min.", "r²SCAN single point with band energies (28 atoms, 18 k-points, bands at 1 k-point): 14 s on 4 vCPUs (AMD EPYC).", "HSE06 single point with band energies (28 atoms, 18 k-points, bands at 1 k-point): 17 s on 16 vCPUs (AMD EPYC).", "HSE06 single point, 4 runs (cell with vacuum): from 38 s (28 atoms, 6 k-points) to 2.4 min (56 atoms, 6 k-points) on 16 vCPUs, summing to 5.9 min.", "Together these used 11 vCPU-hours.", "These runs were for 4 cuts of its faces together."]}}